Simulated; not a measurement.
{"formula": "Yb2MgSe4", "space_group": "Fd-3m", "property": "Bader charges", "method": {"name": "r²SCAN+rVV10, with Bader's analysis of the density", "program": "our DFT code", "known_error": "In our tests on over 100 crystals, our DFT code's and VASP's mean charges of an element differed by 0.01 e in the median, and by about 0.3 e at most, in perchlorates, where our DFT code's match a calculation with all the electrons."}, "notes": ["A Bader charge is not an oxidation state: in a salt it's usually smaller, and in an alloy it also counts how the atoms share the space.", "Our own script averages the atoms' charges, and gives any maximum of the density on a bond between two like atoms of a non-metal or metalloid to those atoms.", "Electrons between the atoms, as in an electride, count as an atom's unless the density has a maximum there.", "The values leave out spin–orbit coupling.", "The remaining notes are on the crystal's structure and ground state.", "r²SCAN binds trivalent Yb too weakly, by about 0.6 eV for each Yb atom beyond its usual error, and divalent YbCl₂ by 0.4, in our tests against measurement. It also puts Yb's filled 4f levels too high, which narrows the gap of a compound of divalent Yb or closes it.", "r²SCAN+rVV10 can give a metal moments that are too large, or that the real one lacks, and can choose the wrong order."], "caution": "The crystal's structure or ground state is in some doubt; see the notes after the results.", "structure": {"origin_choice": 2, "cell": {"a": 11.477}, "sites": [["Yb", "16c", 0, 0, 0], ["Mg", "8b", 0.375, 0.375, 0.375], ["Se", "32e", 0.2458, 0.2458, 0.2458]], "relaxed_in": "r²SCAN+rVV10", "starting_structure": "a calculated one from the Materials Project"}, "values": {"mean_charges_e": {"Yb": 1.78, "Mg": 1.66, "Se": -1.3}, "mean_basin_volumes_Å3": {"Yb": 15.2, "Mg": 7.0, "Se": 37.9}}, "ground_state": {"method": "r²SCAN+rVV10", "program": "our DFT code", "energy_above_hull_meV_per_atom": 77, "magnetic_order": "antiferromagnetic"}, "notes_on_the_results": {"notes": ["The remaining notes are on the crystal's structure and ground state.", "With an open 4f shell on Yb, the crystal may really have a gap: in our tests r²SCAN left none in NaYbS₂, to which HSE06 gave 2.2 eV.", "Spin–orbit coupling takes the ground state's density of states at the Fermi level from 0.32 to 0.51 per eV per atom. So large a change may come from a sharp peak, and is then unreliable."]}, "run_times": {"this_property": ["Our DFT code, r²SCAN+rVV10 single point with Bader charges (28 atoms, 108 k-points, spin-polarised): 4.9 min on 16 vCPUs (Intel Xeon)."]}}